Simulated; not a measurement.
{"material": "Pnma Ni₂Si(001) on C2/m CuAl(11-2)", "family": "joints between two conductors", "design": {"substrate": "CuAl", "film": "Ni2Si", "fit": 1}, "method": "One abrupt interface between two stoichiometric slabs in vacuum, at 0 K, with the film strained to the substrate. Indices are on the axes of each space group's standard setting. Each crystal was relaxed beforehand in r²SCAN+rVV10 in VASP. The learned potential PET-MAD ranked its faces and endings, and with D3 chose the arrangement, and but for magnetic metals and some other magnets set the film's thinning and inner displacements and each slab's far face, which DFT holds as they are. r²SCAN+rVV10 in our DFT code (PAW, 480 eV, dipole correction) relaxed up to 6 Å on each side of the interface, and the same atoms of each slab alone, for up to three pairs of endings. The values are those of the pair with the highest work of separation less the cost of its two cuts, which is the potential's less what the bare slabs gain in DFT.", "check_against_measurements": {"summary": "The works were compared with published values for 30 pairs. The 6 pairs of solid elements, whose values rest on estimated surface energies, were 0.27 J/m² off (root mean square), but the 24 of a metal on a carbide, nitride or boride, mostly measured as liquid drops and then raised by 28% (the median by which the solid metals' calculated surface energies exceed their liquids' measured surface tensions), were 1.3 J/m² too high on average, and their differences hardly beat predicting none (1.15 against 1.26 J/m²). The work functions of 41 faces, nearly all of elements, were 0.31 eV off, and 0.11 eV too low on average. Works between other compounds, and the distance, are unchecked. About a fifth of the library was added after this comparison: most of its magnets, ordered alloys and semimetals, every crystal of over 24 atoms, and those with Pr, Nd or a noble gas.", "properties": {"work of separation": {"bar": "missed, with an error in a change of 1.18 J/m², against a bar of 0.45 and 1.44 for predicting no change", "least_change_taken_as_resolved": "1.45 J/m²"}, "contact potential": {"bar": "missed, with an error in a change of 0.41 eV, against a bar of 0.30 and 0.82 for predicting no change", "least_change_taken_as_resolved": "0.45 eV"}}}, "warnings": ["Nothing tests how far the two crystals would react in time, or whether this interface could be grown. Other faces, endings or oxygen contents can give very different values."], "caution": "Some of these results are doubtful; see the notes after them.", "substrate": {"formula": "CuAl", "space_group": "C2/m", "lattice_lengths_A": [11.932, 4.062, 6.834], "face": "(11-2)", "cells_in_the_ending": 1, "outer_planes_before_relaxing": "Cu, CuAl at 0.6 Å, CuAl₂ at 1.1 Å, CuAl at 1.5 Å", "on_the_relaxed_bare_face": "each element's outermost atom lies at a depth of 0.0 Å for Cu and 0.5 Å for Al", "bare_work_function_eV": 4.39}, "film": {"formula": "Ni2Si", "space_group": "Pnma", "lattice_lengths_A": [4.913, 3.698, 6.996], "face": "(001)", "cells_in_the_ending": 1, "outer_planes_before_relaxing": "Ni, Si at 0.6 Å, Ni at 1.0 Å, Ni at 1.9 Å", "on_the_relaxed_bare_face": "each element's outermost atom lies at a depth of 0.0 Å for Ni and 0.4 Å for Si", "note": "The lattice lengths are the unstrained crystal's, and the bare levels the strained film's.", "bare_work_function_eV": 4.85}, "fit": "3 cells of Ni₂Si(001) on 1 of CuAl(11-2), with [1-10] along [1-10], in 53.8 Å² and 122 atoms; the film is strained by +3.7% and −4.9% in the plane and +1.2% along its normal", "values": {"work_of_separation_J_per_m2": 3.71, "shortest_distance_across_A": 2.31, "contact_potential_eV": 0.45}, "standard_errors": {}, "definitions": {"work_of_separation_J_per_m2": "The energy to part the interface into two relaxed slabs, with the film still strained.", "shortest_distance_across_A": "The shortest distance between an atom of the substrate and one of the film.", "contact_potential_eV": "The film's work function less the substrate's, on the bare faces that join."}, "search": ["the learned potential PET-MAD, with D3's dispersion, relaxed 126 placings of 9 pairs of endings, and has a work of separation of 4.20 J/m² for this one", "CuAl ends, before relaxing and in one cell of its face, in Cu, CuAl at 0.6 Å, CuAl₂ at 1.1 Å, CuAl at 1.5 Å", "Ni₂Si ends, before relaxing and in one cell of its face, in Ni, Si at 0.6 Å, Ni at 1.0 Å, Ni at 1.9 Å"], "other_endings": ["in the same DFT with CuAl ending in CuAl, CuAl₂ at 0.6 Å, CuAl at 0.9 Å, CuAl at 1.4 Å and Ni₂Si ending in Ni, Si at 0.4 Å, Ni at 1.0 Å, Ni at 1.6 Å, which ranks 0.25 J/m² behind: contact potential +0.11 eV and work of separation 3.50 J/m², with a bare work function of 4.41 eV for CuAl, a bare work function of 4.52 eV for Ni₂Si and Si–Cu nearest across (its joined cell's furthest atom, of Al, moved 0.85 Å)", "in the same DFT with CuAl ending in Cu, Cu at 0.6 Å, CuAl at 1.1 Å, CuAl₂ at 1.7 Å and Ni₂Si ending in Ni, Si at 0.4 Å, Ni at 1.0 Å, Ni at 1.6 Å, which ranks 0.26 J/m² behind: contact potential +0.27 eV and work of separation 3.63 J/m², with a bare work function of 4.25 eV for CuAl, a bare work function of 4.52 eV for Ni₂Si and Ni–Al nearest across (its joined cell's furthest atom, of Al, moved 0.98 Å)"], "bonding": "shortest distance across 2.31 Å (Ni–Al, the film's atom first); contacts within 1.17 times their covalent radii and 0.7 Å of both atoms' shortest: Ni–Al 33.5 per nm² at 2.31–2.82 Å, Si–Cu 7.4 per nm² at 2.39–2.80 Å, Ni–Cu 22.3 per nm² at 2.43–2.91 Å, Si–Al 1.9 per nm² at 2.63 Å", "structure": {"cell_A": [[6.302, 0.0, 0.0], [0.01, 8.536, 0.0], [0.0, 0.0, 40.32]], "symbols": "Cu Al Al Cu Al Cu Al Al Cu Cu Cu Al Al Cu Al Cu Al Al Cu Cu Cu Al Al Cu Al Cu Al Al Cu Cu Cu Al Al Cu Al Cu Al Al Cu Cu Cu Al Al Cu Al Cu Al Al Cu Cu Ni Si Ni Ni Si Ni Ni Si Ni Ni Si Ni Ni Si Ni Ni Si Ni Ni Si Ni Ni Si Ni Ni Si Ni Ni Si Ni Ni Si Ni Ni Si Ni Ni Si Ni Ni Si Ni Ni Si Ni Ni Si Ni Ni Si Ni Ni Si Ni Ni Si Ni Ni Si Ni Ni Si Ni Ni Si Ni Ni Si Ni Ni Si Ni", "substrate_atoms": 50, "positions_from_the_learned_potential_A": [[1.86, 1.14, 7.45], [1.26, 7.36, 7.78], [1.71, 3.49, 7.83], [3.21, 5.74, 7.88], [3.76, 8.29, 7.78], [3.95, 2.25, 8.16], [5.29, 4.32, 8.23], [6.08, 1.04, 8.58], [5.33, 6.81, 8.72], [1.04, 5.39, 9.19], [3.12, 4.08, 9.83], [2.36, 1.5, 9.92], [3.1, 6.58, 10.19], [4.49, 0.14, 10.32], [4.89, 2.65, 10.49], [5.31, 5.14, 10.7], [0.38, 7.29, 10.75], [1.13, 3.74, 11.15], [0.33, 1.22, 11.23], [2.39, 8.35, 11.78], [4.43, 6.98, 12.3], [3.64, 4.46, 12.33], [4.41, 0.92, 12.72], [5.76, 3.05, 12.84], [6.2, 5.56, 13.01], [0.32, 8.07, 13.17], [1.67, 1.66, 13.29], [2.45, 6.66, 13.68], [1.67, 4.14, 13.71], [3.7, 2.76, 14.22], [5.76, 1.33, 14.75], [4.92, 7.44, 14.89], [5.72, 3.81, 15.22], [0.81, 6.0, 15.34], [1.26, 8.47, 15.51], [1.64, 2.4, 15.67], [3.03, 4.55, 15.77], [3.81, 1.38, 16.26], [2.95, 7.02, 16.3], [5.08, 5.74, 16.72], [0.83, 4.22, 17.15], [6.29, 1.66, 17.27], [0.83, 6.74, 17.93], [2.19, 0.51, 17.76], [2.21, 2.9, 18.8], [2.85, 5.25, 18.1], [4.82, 6.09, 19.25], [4.84, 3.71, 18.03], [4.76, 8.0, 17.65], [0.27, 0.29, 19.22], [2.44, 3.15, 32.87], [0.33, 6.69, 32.47], [2.23, 5.43, 32.08], [6.14, 4.89, 31.21], [1.69, 3.64, 30.81], [5.96, 7.14, 30.14], [1.75, 5.73, 29.56], [5.92, 5.05, 28.92], [1.91, 3.48, 28.55], [0.14, 6.85, 27.65], [2.43, 5.28, 27.31], [0.31, 4.61, 26.65], [2.41, 3.18, 26.03], [0.33, 6.71, 25.37], [2.24, 5.42, 25.02], [6.1, 4.88, 24.11], [1.75, 3.59, 23.75], [5.96, 7.11, 23.1], [1.71, 5.67, 22.59], [5.87, 5.01, 21.77], [1.78, 3.38, 21.37], [0.36, 6.79, 20.6], [2.32, 5.36, 20.42], [0.38, 4.53, 19.56], [4.55, 6.0, 32.87], [2.42, 1.0, 32.47], [4.33, 8.28, 32.08], [1.94, 7.73, 31.21], [3.8, 6.49, 30.81], [1.75, 1.45, 30.14], [3.84, 0.03, 29.56], [1.72, 7.9, 28.92], [4.01, 6.32, 28.55], [2.23, 1.16, 27.65], [4.53, 8.13, 27.31], [2.41, 7.45, 26.65], [4.51, 6.03, 26.03], [2.42, 1.01, 25.37], [4.34, 8.28, 25.05], [1.92, 7.75, 24.12], [3.85, 6.47, 23.8], [1.79, 1.44, 23.09], [3.95, 0.11, 22.6], [1.95, 7.84, 21.81], [4.03, 6.42, 21.49], [2.4, 1.1, 20.45], [4.52, 8.44, 20.38], [2.7, 7.37, 19.47], [0.34, 0.31, 32.87], [4.53, 3.84, 32.47], [0.13, 2.58, 32.08], [4.03, 2.04, 31.21], [5.89, 0.8, 30.81], [3.86, 4.29, 30.14], [5.95, 2.88, 29.56], [3.81, 2.21, 28.92], [6.11, 0.63, 28.55], [4.34, 4.0, 27.65], [0.32, 2.44, 27.31], [4.51, 1.76, 26.65], [0.31, 0.33, 26.03], [4.53, 3.86, 25.37], [0.14, 2.6, 25.03], [4.0, 2.09, 24.15], [5.96, 0.77, 23.83], [3.86, 4.33, 23.0], [5.88, 2.83, 22.53], [3.73, 2.24, 21.88], [0.02, 0.57, 21.61], [4.22, 3.87, 20.37], [6.16, 2.42, 20.25], [4.32, 1.6, 18.78]], "relaxed_positions_A": [[1.86, 1.14, 7.45], [1.26, 7.36, 7.78], [1.71, 3.49, 7.83], [3.21, 5.74, 7.88], [3.76, 8.29, 7.78], [3.95, 2.25, 8.16], [5.29, 4.32, 8.23], [6.08, 1.04, 8.58], [5.33, 6.81, 8.72], [1.04, 5.39, 9.19], [3.12, 4.08, 9.83], [2.36, 1.5, 9.92], [3.1, 6.58, 10.19], [4.49, 0.14, 10.32], [4.89, 2.65, 10.49], [5.31, 5.14, 10.7], [0.38, 7.29, 10.75], [1.13, 3.74, 11.15], [0.33, 1.22, 11.23], [2.39, 8.35, 11.78], [4.43, 6.98, 12.3], [3.64, 4.46, 12.33], [4.41, 0.92, 12.72], [5.76, 3.05, 12.84], [6.2, 5.56, 13.01], [0.32, 8.07, 13.17], [1.67, 1.66, 13.29], [2.45, 6.66, 13.68], [1.67, 4.14, 13.71], [3.71, 2.75, 14.24], [5.75, 1.33, 14.77], [4.92, 7.42, 14.89], [5.72, 3.81, 15.25], [0.79, 5.99, 15.37], [1.25, 8.48, 15.55], [1.64, 2.41, 15.66], [3.01, 4.55, 15.79], [3.82, 1.35, 16.29], [2.95, 7.03, 16.3], [5.05, 5.72, 16.73], [0.84, 4.21, 17.21], [6.3, 1.67, 17.31], [0.82, 6.72, 17.98], [2.21, 0.5, 17.83], [2.22, 2.91, 18.87], [2.85, 5.28, 18.1], [4.81, 6.08, 19.28], [4.84, 3.72, 18.09], [4.79, 7.99, 17.67], [0.3, 0.28, 19.27], [2.49, 3.11, 32.95], [0.38, 6.65, 32.55], [2.28, 5.39, 32.16], [6.19, 4.85, 31.3], [1.74, 3.6, 30.9], [6.01, 7.1, 30.22], [1.8, 5.68, 29.64], [5.97, 5.01, 29.0], [1.96, 3.44, 28.63], [0.19, 6.81, 27.74], [2.48, 5.24, 27.39], [0.36, 4.56, 26.73], [2.46, 3.14, 26.11], [0.38, 6.67, 25.45], [2.29, 5.39, 25.09], [6.13, 4.87, 24.18], [1.74, 3.61, 23.79], [5.97, 7.12, 23.22], [1.71, 5.68, 22.61], [5.86, 5.0, 21.86], [1.76, 3.37, 21.43], [0.33, 6.79, 20.68], [2.31, 5.33, 20.44], [0.35, 4.51, 19.66], [4.6, 5.96, 32.95], [2.47, 0.96, 32.55], [4.38, 8.24, 32.16], [1.99, 7.69, 31.3], [3.85, 6.45, 30.9], [1.81, 1.41, 30.22], [3.9, -0.01, 29.64], [1.77, 7.86, 29.0], [4.06, 6.28, 28.63], [2.28, 1.12, 27.74], [4.58, 8.09, 27.39], [2.47, 7.41, 26.73], [4.57, 5.99, 26.11], [2.48, 0.97, 25.45], [4.39, 8.24, 25.12], [1.94, 7.73, 24.19], [3.84, 6.48, 23.85], [1.79, 1.44, 23.21], [3.94, 0.1, 22.63], [1.93, 7.85, 21.88], [4.02, 6.4, 21.53], [2.45, 1.09, 20.52], [4.54, 8.43, 20.42], [2.67, 7.37, 19.56], [0.39, 0.27, 32.95], [4.58, 3.8, 32.55], [0.18, 2.54, 32.16], [4.08, 2.0, 31.3], [5.94, 0.76, 30.9], [3.91, 4.25, 30.22], [6.0, 2.84, 29.64], [3.86, 2.17, 29.0], [6.16, 0.59, 28.63], [4.39, 3.96, 27.74], [0.37, 2.4, 27.39], [4.56, 1.72, 26.73], [0.36, 0.29, 26.11], [4.58, 3.82, 25.45], [0.2, 2.56, 25.11], [4.02, 2.07, 24.24], [5.95, 0.77, 23.89], [3.86, 4.33, 23.14], [5.88, 2.83, 22.6], [3.71, 2.26, 21.99], [0.02, 0.57, 21.67], [4.21, 3.86, 20.46], [6.14, 2.41, 20.31], [4.33, 1.58, 18.81]], "largest_force_eV_per_A": 0.019}, "notes_on_the_results": {"warnings": ["The joined cell has rearranged, moving an atom of Cu in CuAl by 2.3 Å, and another search could end elsewhere.", "The crystals have begun to react or mix, and the values include that. These atoms have lost at least half of their shortest bonds to their own crystal, and are bonded to the other: 1 Al of CuAl (from Cu to Ni)."]}, "run_times": ["structure search with the learned potential PET-MAD and D3 (122 atoms): 740 s on 16 vCPUs (AMD EPYC).", "r²SCAN+rVV10 relaxation of a slab in our DFT code, 8 runs (50 to 122 atoms): 60 to 287 s each on 16 vCPUs (AMD EPYC).", "r²SCAN+rVV10 single point of a slab in our DFT code, 8 runs (50 to 122 atoms): 54 to 384 s each on 16 vCPUs (AMD EPYC, Intel Xeon)."]}